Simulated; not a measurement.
{"formula": "Li4Au5", "space_group": "I4/mmm", "property": "relaxed structure and formation energy", "method": {"name": "r²SCAN", "program": "dft", "known_error": "On alloys and other crystals with few anions or none in our tests, it missed measured formation enthalpies by 0.05 eV per atom and volumes by 1.5% on average. Its competing phases and elements may have used any of our builds. Put on one zero, their energies agreed within 0.13 meV per atom in nine of ten, but about one magnetic run in fifty ended in another state."}, "notes": ["A learned potential took the relaxation's first steps, and DFT finished it. No distortion of lower symmetry was looked for, except any that an order of spins or orbitals brings, so the crystal may be unstable against one.", "The values with spin–orbit coupling rest on a further run, with no atom moved. All the others leave it out.", "The hull is built from a list of measured and predicted phases of these elements, in the same method. Most of those were relaxed by a learned potential and then loosely by DFT, which in a few left the potential's cell as it was.", "In our tests the cohesive energies of 22 transition metals missed by 0.4 eV per atom on average, and a compound carries its elements' errors in proportion.", "The states at the Fermi level are averaged over about 0.1 eV.", "A label such as Au1 counts that element's sites, in the structure's order.", "The formation energy is relative to bcc Li and fcc Au.", "Our list of phases has no other structure of this formula, so none was compared."], "structure": {"cell": {"a": 8.365, "c": 4.043}, "sites": [["Li", "8h", 0.3325, 0.3325, 0], ["Au", "2a", 0, 0, 0], ["Au", "8i", 0.326, 0, 0]], "relaxed_in": "r²SCAN", "before_relaxation": {"source": "a calculated one from the Alexandria database", "space_group": "I4/mmm", "cell": {"a": 8.482, "c": 4.055}, "sites": [["Li", "8h", 0.3327, 0.3327, 0], ["Au", "2a", 0, 0, 0], ["Au", "8i", 0.3252, 0, 0]]}}, "values": {"formation_energy_eV_per_atom": -0.483, "energy_above_hull_meV_per_atom": 17, "cohesive_energy_eV_per_atom": 3.09, "band_gap_eV": 0.0, "states_at_fermi_level_per_eV_per_atom": 0.18, "unenhanced_sommerfeld_coefficient_mJ_per_K2_per_mol_of_atoms": 0.43, "density_g_per_cm3": 11.89, "volume_Å3_per_atom": 15.72, "magnetic_order": "none", "formation_energy_with_spin_orbit_eV_per_atom": -0.488, "band_gap_with_spin_orbit_eV": 0.0, "states_at_fermi_level_with_spin_orbit_per_eV_per_atom": 0.19, "dimensions_of_bonding": 3, "is_polar": false, "nearest_neighbours_Å": {"Au–Au": 2.73, "Li–Au": 2.78}, "neighbours": {"Li": "8 Au (2 at 2.78, 4 at 2.79 and 2 at 2.83 Å) and 4 Li (2 at 2.80 and 2 at 2.81 Å) [cuboctahedron]", "Au1": "4 Au at 2.73 Å and 8 Li at 2.83 Å [cuboctahedron]", "Au2": "6 Au (1 at 2.73, 4 at 2.88 and 1 at 2.91 Å) and 6 Li (2 at 2.78 and 4 at 2.79 Å) [cuboctahedron]"}, "lowest_mixture_of_other_formulas": [{"formula": "LiAu", "space_group": "Pmma", "share_of_atoms": 0.556, "formation_energy_eV_per_atom": -0.534, "structure_is_by_analogy": true}, {"formula": "Li3Au5", "space_group": "Cmmm", "share_of_atoms": 0.444, "formation_energy_eV_per_atom": -0.457, "structure_is_from": "OQMD"}], "energy_above_that_mixture_meV_per_atom": 17}, "notes_on_the_results": {"notes": ["The relaxed crystal is itself among the listed phases, one from Alexandria.", "No lower state came from starting with parallel spins."]}, "run_times": {"relaxation_and_ground_state": ["The learned potential PET-MAD, first guess at the structure, which DFT may not use (9 atoms): 13 s on 4 vCPUs (AMD EPYC).", "r²SCAN single point, 5 runs (9 atoms): from 14 s (320 k-points, spin-polarised, light settings) to 25 s (648 k-points) on 4 vCPUs (Intel Xeon), summing to 90 s.", "r²SCAN relaxation (9 atoms, 320 k-points, 5 steps): 16 s on 4 vCPUs (Intel Xeon).", "r²SCAN single point with band energies (9 atoms, 320 k-points, bands at 150 k-points): 16 s on 16 vCPUs (Intel Xeon).", "r²SCAN single point with density of states (9 atoms, 192 k-points, 1,536-point k-mesh for the density of states): 14 s on 4 vCPUs (Intel Xeon).", "r²SCAN+SOC single point with density of states (9 atoms, 192 k-points, 1,536-point k-mesh for the density of states): 20 s on 16 vCPUs (Intel Xeon).", "Together these used 18 vCPU-minutes."]}}